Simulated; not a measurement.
{"formula": "Ca3Cu6Zn2", "space_group": "Im-3m", "property": "electric field gradients and quadrupole couplings", "method": {"name": "r²SCAN", "program": "dft", "known_error": "In our tests on 74 crystals, 83 quadrupole couplings of various elements lay typically 10% from the measured ones, and within 25% four times in five, though small ones can be far off."}, "notes": ["The gradients are for atoms at rest. Vzz is the tensor's principal value of largest size. A coupling is the size of eQVzz/h, for the isotope's tabulated quadrupole moment Q (Stone, IAEA, INDC(NDS)-0833, 2021)."], "caution": "Some of these results are doubtful; see the notes after them.", "values": {"sites": {"Ca": {"Vzz_1e21_V_per_m2": 2.15, "asymmetry": 0.0, "isotope": "43Ca", "quadrupole_coupling_size_MHz": 2.12, "highest_NQR_line_MHz": 0.454}, "Cu": {"Vzz_1e21_V_per_m2": 5.3, "asymmetry": 0.13, "Vzz_axis": "along ⟨110⟩", "isotope": "63Cu", "quadrupole_coupling_size_MHz": 28.2, "highest_NQR_line_MHz": 14.1}, "Zn": {"Vzz_1e21_V_per_m2": 6.89, "asymmetry": 0.0, "isotope": "67Zn", "quadrupole_coupling_size_MHz": 20.3, "highest_NQR_line_MHz": 6.1}}}, "structure": {"cell": {"a": 9.147}, "sites": [["Ca", "12e", 0.2891, 0, 0], ["Cu", "24h", 0, 0.3301, 0.3301], ["Zn", "8c", 0.25, 0.25, 0.25]], "relaxed_in": "r²SCAN", "starting_structure": "a calculated one from the Alexandria database"}, "ground_state": {"method": "r²SCAN", "program": "dft", "energy_above_hull_meV_per_atom": 34, "magnetic_order": "none"}, "notes_on_the_results": {"notes": ["Among the atoms of Cu, Vzz lies along 6 different directions.", "By Löwdin's projections, Cu's d orbitals hold 9.78 electrons, and dxy + dx²−y² − (dxz + dyz)/2 − dz² is −0.01, with z along the axis of Vzz. These counts move charge from anions to cations, so they compare only between sites with like neighbours, and to about 0.03 electron. A positive imbalance makes Vzz more positive, but uneven p orbitals, which aren't counted, often outweigh it.", "At Ca and Zn, a coarser mesh of k-points may change the gradient by up to a quarter, or by 0.04 × 10²¹ V/m² where it is small."]}, "run_times": {"this_property": ["r²SCAN single point with electric field gradients, 2 runs (22 atoms): 13 s (8×8×8 k-mesh) and 16 s (7×7×7 k-mesh) on 16 vCPUs (Intel Xeon).", "r²SCAN single point (22 atoms, 7×7×7 k-mesh): 14 s on 16 vCPUs (Intel Xeon).", "Together these used 11 vCPU-minutes."]}}